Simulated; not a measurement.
{"property": "how strain changes a hop's barrier", "host": "polar Hf0.5Zr0.5O2 with its cations ordered", "formula": "HfZrO4", "defect": "an interstitial S", "symbol": "S_i", "method": "Plane-wave PAW DFT, in a supercell of 144 sites with one k-point away from Γ, Gaussian smearing of 0.01 eV and no symmetry, at 0 K and without vibrations, dispersion or spin–orbit coupling. The starts are the lowest form and the highest saddle of the lowest path for long-range travel that a search with elastic bands had found in r²SCAN, without strain and with an older build. r²SCAN relaxed the atoms to 0.005 eV/Å without strain, and to 0.01 at each strain of the series. The saddle, to twice those forces, came from a minimum-mode search that tested its curvature and order once but not its ends, and was mostly followed by relaxations across that mode and our own Newton steps along it. HSE06 and PBEsol each moved the atoms again, without strain. Each method has its own lattice and elastic constants, and its cutoff's middle is 570 eV in r²SCAN, 510 eV in HSE06 and 510 eV in PBEsol. Each relaxed cell was searched for lower electronic states. A strained one starts from the unstrained structure and magnetic order, so another form may come lower under strain. Dipoles come from the stress less the perfect supercell's, averaged over the defect's own symmetry. Charged formation energies have Kumagai and Oba's correction, with r²SCAN's static permittivity and its slope in the strain. Their dipoles take the band edge's own slope, in place of the program's estimated offset. A barrier is a plain difference of energies.", "known_error": "This kind missed its check against measurements. The main methods missed five measured migration volumes, all small, by 93% of their mean size on average. Only one was in a host with a gap, germanium, where r²SCAN has the right sign but over twice the size. No saddle's anisotropy was checked. A migration volume can depend on the supercell's size, mostly in oxides and Ge. In r²SCAN a larger supercell changed 13 of 77 migration volumes by over 10% and 0.5 Å³, with a median of 19% among those. Ten of them were among the 32 in oxides, and two among the five in Ge.", "definitions": "Strain and stress are positive in tension. The conventional cell's a lies along x and its b in the plane of x and y, and tensors are listed as xx, yy, zz, yz, xz and xy. The elastic dipole is minus the formation energy's slope in the strain, with the atoms' chemical potentials fixed. The relaxation volume is that energy's slope in the pressure, where 1 Å³ is 6.24 meV/GPa. It's the crystal's change of volume at a fixed number of sites. An atom's listed neighbours are only its nearest, and may leave out bonds that are over about a tenth longer. A charged defect's values depend on where its electrons go, and have the Fermi level tied to the valence band's top unless they name the conduction band. Where a strain splits either edge, dipoles and slopes take its mean. The barrier is the saddle's energy over the lowest form's, which needn't lie beside it, and leaves out the defect's formation. The migration dipole is the saddle's less the mean over the lowest form's orientations, and a positive migration volume means that pressure raises the barrier. Under biaxial strain the crystal is a film on the named plane with a free face, and under uniaxial stress a bar along the named direction with free sides, both by linear elasticity.", "notes": ["Another form lay within 0.15 eV of the lowest, and could fall below it under strain.", "This charge needn't be the stable one at a given Fermi level.", "The series changes the barrier by more than the margin at which the search met another saddle on this path and another path's top. No such rival was strained, so at the larger strains this needn't be the barrier to travel.", "Without strain, one such path runs only along one line, or any equivalent one, and the search found none as low that spreads further."], "host_crystal": {"space_group": "Pc", "a_b_c_Å": {"r²SCAN": [5.265, 5.051, 5.078], "HSE06": [5.256, 5.046, 5.072], "PBEsol": [5.242, 5.034, 5.056]}, "β_in_r²SCAN_degrees": 90.2, "volume_per_atom_Å3": {"r²SCAN": 11.25, "HSE06": 11.21, "PBEsol": 11.12}, "bulk_modulus_GPa": {"r²SCAN": 214, "HSE06": 215, "PBEsol": 215}, "elastic_constants_in_r²SCAN_GPa": {"C11": 374, "C12": 143, "C13": 108, "C15": -1, "C22": 404, "C23": 130, "C25": 3, "C33": 395, "C35": 2, "C44": 92, "C46": -2, "C55": 89, "C66": 130}, "band_gap_eV": {"r²SCAN": 4.47, "HSE06": 5.63, "PBEsol": 3.93}, "gap_under_pressure_meV_per_GPa": {"r²SCAN": 13.0, "HSE06": 10.9, "PBEsol": 14.0}}, "lowest_form": {"charge": 2, "net_spin_μB": 0, "structure_in_r²SCAN": {"point_group_within_0.1_Å": "1", "in_words": "One S lies between the sites, with 2 O at 1.59 to 1.63 Å. One O has 1 S at 1.59 Å and 2 Hf at 2.24 to 2.25 Å, and lies 0.83 Å from a site of O, which in the perfect crystal has 3 neighbours at a mean 2.11 Å. The host's other largest moves are Hf by 0.51 Å and Zr by 0.49 Å.", "nearest_atoms_Å": ["O -0.35 0.20 0.69", "S 0.35 -0.20 -0.69", "O 1.90 -0.33 -0.20", "Hf 0.34 -1.92 0.90", "Hf -2.34 1.25 0.65", "Zr 0.09 1.48 -2.33"]}, "Bader_charges_and_volumes_in_r²SCAN": "S +1.17 e and 10.8 Å³; O -1.32 e and 10.6 Å³; the perfect host's Hf +2.73 e and 9.8 Å³; the perfect host's O -1.36 e and 12.0 Å³; the perfect host's Zr +2.70 e and 9.9 Å³", "elastic_dipole_eV": {"r²SCAN": [17.5, 18.7, 22.1, -12.6, -5.2, -0.4], "HSE06": [17.4, 18.6, 22.6, -12.8, -5.2, -0.3], "PBEsol": [16.9, 16.8, 19.4, -12.2, -5.2, -0.7]}, "relaxation_volume_Å3": {"r²SCAN": 14.6, "HSE06": 14.6, "PBEsol": 13.3}, "relaxation_volume_with_the_Fermi_level_at_the_conduction_band_Å3": {"r²SCAN": 18.8, "HSE06": 18.1, "PBEsol": 17.8}}, "saddle": {"charge": 2, "net_spin_μB": 0, "structure_in_r²SCAN": {"point_group_within_0.1_Å": "1", "in_words": "One S lies between the sites, with 2 O at 1.60 to 1.64 Å. One O has 1 S at 1.60 Å, 1 Zr at 2.18 Å and 1 Hf at 2.29 Å, and lies 0.87 Å from a site of O, which in the perfect crystal has 4 neighbours at a mean 2.19 Å. The host's other largest moves are O by 0.66 Å, Zr by 0.60 Å, Zr by 0.36 Å and O by 0.36 Å.", "nearest_atoms_Å": ["O 0.13 0.72 -0.34", "S -0.13 -0.72 0.34", "O 1.11 -1.74 0.00", "Zr 0.52 2.08 1.31", "Hf 0.94 -0.69 -1.96", "O 2.41 0.22 -0.66", "O -1.49 -2.67 0.37", "Zr -2.46 -0.86 1.10"]}, "Bader_charges_and_volumes_in_r²SCAN": "S +1.04 e and 12.0 Å³; O -1.28 e and 10.4 Å³", "elastic_dipole_eV": {"r²SCAN": [34.3, 29.8, 23.7, -0.1, -13.5, 4.2], "HSE06": [34.8, 29.7, 24.4, -0.1, -13.6, 4.2], "PBEsol": [32.3, 28.1, 22.2, -0.4, -13.2, 3.8]}, "relaxation_volume_Å3": {"r²SCAN": 22.0, "HSE06": 22.4, "PBEsol": 20.5}, "relaxation_volume_with_the_Fermi_level_at_the_conduction_band_Å3": {"r²SCAN": 26.2, "HSE06": 25.9, "PBEsol": 25.0}}, "hop": {"largest_moves_between_its_ends": "S by (-0.7, 0.0, -1.1) Å", "barrier_eV": {"r²SCAN": 1.39, "HSE06": 1.35, "PBEsol": 1.39}, "migration_dipole_eV": {"r²SCAN": [16.8, 11.1, 1.7, -0.1, -8.3, 4.2], "HSE06": [17.4, 11.1, 1.8, -0.1, -8.4, 4.2], "PBEsol": [15.4, 11.3, 2.8, -0.4, -8.0, 3.8]}, "migration_volume_Å3": {"r²SCAN": 7.5, "HSE06": 7.8, "PBEsol": 7.2}, "slopes_of_the_barrier": {"meV_per_%_of_biaxial_strain": {"(0 0 1)": {"r²SCAN": -269, "HSE06": -276, "PBEsol": -248}}, "meV_per_%_of_strain_under_uniaxial_stress": {"[1 0 0]": {"r²SCAN": -129, "HSE06": -139, "PBEsol": -110}}}, "classical_rates_with_an_assumed_prefactor_of_1e13_per_s": {"at_400_°C": {"log10_of_hops_per_s": {"r²SCAN": 2.6, "HSE06": 2.9, "PBEsol": 2.6}, "factor_at_1_GPa_of_pressure": {"r²SCAN": 0.45, "HSE06": 0.43, "PBEsol": 0.46}, "range_of_the_methods_in_decades": 0.3}}}, "agreement_of_the_methods": "Each of the defect's volumes and slopes has 3 methods. Of the 7 that aren't close to zero, they agree on every sign, and their range is a median 9% of the largest size.", "series_in_r²SCAN": {"hydrostatic_pressure": {"volume_change_%": [-1.5, 0.0, 1.5], "pressure_GPa": [3.35, 0.0, -3.07], "lowest_form": {"mean_distance_from_S_to_its_2_nearest_O_Å": [1.614, 1.612, 1.611]}, "saddle": {"mean_distance_from_S_to_its_2_nearest_O_Å": [1.619, 1.621, 1.623]}, "barrier_eV": [1.544, 1.39, 1.244]}, "biaxial_strain_on_(0 0 1)": {"strain_%": [-2.0, -1.0, 0.0, 1.0, 2.0], "stress_GPa": [-10.07, -4.84, 0.0, 4.34, 8.03], "volume_change_per_unit_strain": 1.4, "lowest_form": {"mean_distance_from_S_to_its_2_nearest_O_Å": [1.609, 1.611, 1.612, 1.614, 1.616]}, "saddle": {"mean_distance_from_S_to_its_2_nearest_O_Å": [1.617, 1.619, 1.621, 1.623, 1.625]}, "barrier_eV": [1.898, 1.652, 1.39, 1.113, 0.821]}, "uniaxial_stress_along_[1 0 0]": {"strain_%": [-1.0, 0.0, 1.0], "stress_GPa": [-3.23, 0.0, 3.01], "volume_change_per_unit_strain": 0.53, "lowest_form": {"mean_distance_from_S_to_its_2_nearest_O_Å": [1.611, 1.612, 1.613]}, "saddle": {"mean_distance_from_S_to_its_2_nearest_O_Å": [1.619, 1.621, 1.623]}, "barrier_eV": [1.516, 1.39, 1.256]}}, "run_times": ["r²SCAN relaxation and search for lower states of the perfect supercell, in the DFT code (144 atoms): 185 s on 8 vCPUs (AMD EPYC).", "r²SCAN relaxation and search for lower states, in the DFT code (145 atoms): 265 s on 8 vCPUs (AMD EPYC).", "r²SCAN relaxations and searches for lower states under strain of the perfect supercell, in the DFT code, 3 runs (144 atoms): 378 to 863 s each on 8 vCPUs (AMD EPYC).", "r²SCAN relaxations and searches for lower states under strain, in the DFT code (145 atoms): 6,419 s on 8 vCPUs (Intel Xeon).", "r²SCAN saddle search and search for lower states, in the DFT code (145 atoms): 1,549 s on 8 vCPUs (Intel Xeon).", "r²SCAN saddle searches and searches for lower states under strain, in the DFT code (145 atoms): 13,364 s on 8 vCPUs (Intel Xeon).", "HSE06 relaxation and search for lower states of the perfect supercell, in the DFT code (144 atoms): 38 s on one H100.", "HSE06 relaxation and search for lower states, in the DFT code (145 atoms): 1,757 s on 16 vCPUs (Intel Xeon).", "HSE06 saddle search and search for lower states, in the DFT code (145 atoms): 2,452 s on 16 vCPUs (AMD EPYC).", "PBEsol relaxation and search for lower states of the perfect supercell, in the DFT code (144 atoms): 92 s on 8 vCPUs (AMD EPYC).", "PBEsol relaxation and search for lower states, in the DFT code (145 atoms): 134 s on 8 vCPUs (AMD EPYC).", "PBEsol saddle search and search for lower states, in the DFT code (145 atoms): 147 s on 8 vCPUs (AMD EPYC)."]}